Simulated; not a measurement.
{"formula": "Ni3Zn2Sn2", "space_group": "R3m", "property": "optical response and colour of a metal", "method": {"name": "r²SCAN", "program": "dft", "known_error": "In our tests on 21 metals, its reflectance near 633 nm missed the measured one by 4 percentage points in the median, but by 19 to 28 in copper, TiN and AuAl₂, and in an earlier test by 38 in VN."}, "notes": ["The spectrum is that of independent particles, without local fields or spin–orbit coupling. The free electrons' damping isn't calculated, but taken as 0.1 eV. The transitions between bands are smeared by 0.1 eV, and their lifetimes, which would smooth peaks and dips, are left out.", "A reflectance is a flat surface's at normal incidence, and the colour is that of its mirror reflection in daylight. They and ε are means over polarisations. The film is free-standing and has that mean ε, and the sunlight is AM1.5G. The sphere is far smaller than the wavelength, and a value for a range is a mean over photon energy. The dip is the lowest clear local minimum from 390 to 750 nm, and its place is only rough.", "The lowest plasmon is taken as the first energy at which ε₁ rises through zero with an ε₂ under 2, or under 5 if that zero is sharp. The strongest peak of energy loss can lie far higher. Over 8 eV ε₁ often grazes zero, so the plasmon can be many eV wide, and another zero could have counted. Its energy hasn't been tested against measurement."], "values": {"unscreened_plasma_energy_of_free_electrons_eV": 5.92, "least_unscreened_plasma_energy_over_polarisations_eV": 5.23, "polarisation_of_plasmon_and_onset": "across c", "lowest_plasmon_eV": 14.47, "interband_onset_eV": null, "reflectance_percent": {"450 nm": 40, "550 nm": 45, "633 nm": 47, "650 nm": 49}, "permittivity_at_633_nm": {"ε1": -1.6, "ε2": 11}, "dip_in_reflectance": {"wavelength_nm": 420, "reflectance_percent": 38}, "interband_ε2": {"0.5 eV": 59, "0.75 eV": 27, "1 eV": 22, "1.25 eV": 16, "1.5 eV": 11, "2 eV": 11, "3 eV": 11, "5 eV": 11}, "plasmonic_quality_−ε1/ε2_at_633_nm": 0.15, "colour_CIELAB": {"L*": 73, "a*": 0, "b*": 5, "C*": 5}, "sunlight_absorbed_by_an_opaque_piece_percent": 39, "daylight_through_a_10_nm_film_percent": 37, "width_of_hyperbolic_range_eV": 0.0, "absorption_of_a_small_sphere_in_water_um2_per_um3": {"400 to 700 nm": 20, "700 to 1350 nm": 7.1}, "mean_interband_ε2_from_800_to_2500_nm": 23}, "structure": {"cell": {"a": 4.207, "c": 20.33}, "sites": [["Ni", "3a", 0, 0, 0], ["Ni", "3a", 0, 0, 0.2538], ["Ni", "3a", 0, 0, 0.5063], ["Zn", "3a", 0, 0, 0.1246], ["Zn", "3a", 0, 0, 0.6314], ["Sn", "3a", 0, 0, 0.382], ["Sn", "3a", 0, 0, 0.8731]], "relaxed_in": "r²SCAN", "starting_structure": "a calculated one from the Open Quantum Materials Database"}, "ground_state": {"method": "r²SCAN", "program": "dft", "energy_above_hull_meV_per_atom": 30, "magnetic_order": "none"}, "notes_on_the_results": {"notes": ["The free electrons' plasma energy is 5.92 eV (6.2 across c and 5.2 along c). The plasmon is given for light polarised across c, where the crystal conducts best. That polarisation's ε₁ first rises through zero at 2.26 eV, but with an ε₂ of 11 that is too damped to count as a plasmon. The lowest zero that is sharp, or has little loss, is the plasmon at 14.47 eV.", "Up to 8 eV, the mean ε₂ of the transitions between bands has local peaks of 17 at 3.4 eV and 11 at 5.0 eV. For light polarised across c, the ε₂ of the transitions between bands is already over 1 at 0.3 eV, the lowest energy that is looked at, so no onset is given. A clear window, in which it stays under 1 just above the plasmon, is looked for only where the plasmon lies under 5 eV.", "Between 0.5 and 5 eV, a small sphere of it in water absorbs with its most prominent peak at 4.28 eV, where its cross-section for each volume is 48 μm² per μm³ and ε is −0.78 + 8.4i for the polarisation that absorbs most. The sphere's plasmon needs ε₁ near −3.5 and a small ε₂.", "From 4.25 eV to 4.41 eV, ε₁ is negative for one polarisation and positive for another, and that is the widest of several such stretches. But to count as hyperbolic it has to be larger in size than ε₂ in both, and no such range is 0.05 eV wide. Within that stretch it comes nearest at 4.31 eV, where ε is −0.56 + 8.4i across c and 0.54 + 8.4i along c."]}, "run_times": {"this_property": ["r²SCAN single point with independent-particle optics (7 atoms, 700 k-points, 48 empty bands): 77 min on 4 vCPUs (AMD EPYC)."]}}